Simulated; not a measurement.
{"material": "HfO2 with uncompensated vacancies on 1.56% of the O sites, as a (001) film at 0% biaxial strain", "series": ["HfO2 with n uncompensated anion vacancies, in a cell of 32 formula units, as a (001) film at 0% strain: the number n changes", "Fluorite oxides with 1 uncompensated anion vacancy, in a cell of 32 formula units, as a (001) film at 0% strain: the host changes", "HfO2 with 1 uncompensated anion vacancy, in a cell of 32 formula units, as a (001) film: the strain changes"], "method": "Plane-wave PAW DFT in our DFT code, with static nuclei, in a neutral periodic cell of 32 formula units, Hf32O63. Structures were searched with the learned potential PET-MAD, which also proposed the steps, and relaxed on r²SCAN+rVV10's forces at the k-point (¼, ¼, ¼). Values in r²SCAN, PBEsol and LDA are each relaxed again in that functional, on its own lattice, and HSE06's are single points on the r²SCAN+rVV10 structures. Energies, gaps and charges are taken on four k-points that include Γ, after a search for lower electronic states, which also tries spin in the main method, and in the others if the gap is narrow. A gap is between the last filled and the first empty level there, a defect's included. The smooth cutoff is centred at 570 eV, or 510 eV in HSE06. The film is a bulk cell with no surfaces, whose plane is held at this strain from the same composition's stress-free polar phase (positive is tensile). It can stretch and shear out of that plane. The polar phase's long axis is a, its polar and spacer layers alternate along b, and its polar axis is c. Space groups are those of the pure oxides. The starting state was tested for a plateau by relaxing its atoms further, towards 0.001 eV/Å, and then its cell if they moved, and any fall of over 0.5 meV per formula unit was kept. The reversed states and any minimum on a route weren't tested so. Coordinations are Hoppe's effective ones, with their weighted bond lengths. The dopants' and vacancies' sites aren't searched again in the reversed state, so it can differ in energy. Uniform reversal is a climbing elastic band on which the rows of anions along c are held in step, as is the ions' net shift along a and b. The atoms are otherwise free. A barrier is its top over the starting state. That top wasn't tested for a second unstable direction, so a lower way may lie beside it. The polarisation is half the charge that a reversal moves along c, by Berry phases. Those phases, and the images' and the reversed state's energies, are at (¼, ¼, ¼). The steepest slope is the field along c at which the band's own path would run downhill throughout. Nothing is relaxed in a field, so it only estimates the intrinsic coercive field. Real films switch by nuclei and moving walls, at lower fields. The free path holds no atoms, and its barrier depends on the cell's size. It was searched with PET-MAD, on which its way between the saddles rests. The other methods have only the saddle that is highest in the main one. PET-MAD would relax an uncompensated vacancy as a charged one, so it searched with those filled, and DFT refined the summits with them empty. So a path that begins at such a vacancy wasn't looked for.", "known_errors": ["The checks against measurements give mean differences, for r²SCAN+rVV10 unless another method is named. Our marks were set beforehand. A value's is in brackets, and changes between compositions or stresses have to be within 50% of their size, with 80% going the right way.", "The polarisation by the tetragonal route, against spontaneous ones inferred from Y-doped HfO2 films: 12% off on 3 values (mark 20%). This met our marks.", "That polarisation, against √3 times the remanent one of (111) HfO2 films with Ce, Y or Zr: 2.1 times as large on 5 values (mark 20%); the changes are 46% off; 2 of 2 go the right way. This missed our marks. A remanent value counts only the part of a film that is polar and switches.", "The steepest slope of a uniform reversal's energy against its polarisation, on the route where it's least, against the coercive fields along c of (111) HfO2 films with Ce, Y or Zr: 7.7 times as large on 5 values (mark 50%). This missed our marks. Films switch by nuclei and moving walls.", "Barriers have no measured values. Other dopants weren't checked, nor the effects of vacancies or strain.", "VASP's r²SCAN+rVV10 differs by 4% on 22 barriers (of 74 meV per formula unit on average).", "In undoped crystals, on 24 barriers (of 106 meV per formula unit on average), the differences from the RPA are 5% for r²SCAN+rVV10, 7% for r²SCAN, 5% for PBEsol, 9% for LDA and 12% for HSE06.", "The free path is searched twice, the second time harder, and the lower sound one is kept. ", "Our DFT code warns that the Berry phases' mesh is coarse, but 2×2×4 k-points changed 15 polarisations by 0.3% at most.", "Another quasi-random arrangement of the dopants changed 48 uniform barriers by 11% on average, and 37 meV per formula unit at most."], "doubts": ["Some of these results are doubtful; see the notes after them."], "starting_state": {"r²SCAN+rVV10": {"a_b_c_A": [5.23, 5.017, 5.035], "volume_per_cation_site_A3": 33.02, "by_element": {"Hf": {"coordination": 6.7, "bond_A": 2.13, "bader_charge_e": 2.69}, "O": {"coordination": 3.4, "bond_A": 2.129, "bader_charge_e": -1.37}}, "mean_anion_shifts_from_fluorite_A": {"tetragonal_along_a": 0.356, "polar_along_c": 0.294, "antipolar_along_c": 0.293}, "mean_stress_in_the_plane_GPa": 0.0}, "gap_eV": {"r²SCAN+rVV10": 2.09, "HSE06": 2.75}}, "uniform_reversal": {"by the tetragonal structure": {"motion": "The threefold oxygens go back through their fluorite sites, and the same layers end polar.", "barrier_meV_per_formula_unit": {"r²SCAN+rVV10": 85.9, "PBEsol": 81.3, "LDA": 81.6, "HSE06": 80.1}, "polarisation_uC_per_cm2": {"r²SCAN+rVV10": 54.6, "r²SCAN": 52.7, "PBEsol": 55.1, "LDA": 57.6}, "steepest_slope_as_a_field_there_and_back_MV_per_cm": {"r²SCAN+rVV10": [19.1, 19.1], "PBEsol": [17.9, 17.9], "LDA": [18.9, 18.8]}, "reversed_state's_energy_meV_per_formula_unit": {"r²SCAN+rVV10": 0.0, "r²SCAN": 0.0, "PBEsol": 0.0, "LDA": 0.1}, "no_field": "In r²SCAN the band takes another way, or is too irregular for one.", "r²SCAN+rVV10": {"tetragonal_minimum": "yes", "anions'_mean_travel_against_the_cations_A": 0.588, "effective_charge_of_an_anion_over_that_travel_e": -1.95, "images": {"charge_switched_uC_per_cm2": [0.0, 6.5, 13.2, 20.5, 28.4, 37.3, 54.6, 71.8, 80.6, 88.6, 95.9, 102.9, 109.3], "energy_meV_per_formula_unit": [0.0, 8.7, 32.0, 59.8, 79.4, 86.0, 82.5, 86.0, 80.0, 60.4, 32.4, 8.6, 0.0], "largest_force_left_eV_per_A": 0.06}}, "top": {"r²SCAN+rVV10": {"a_b_c_A": [5.23, 5.017, 5.053], "angles_deg": [89.9, 90.2, 90.0], "volume_per_cation_site_A3": 33.14, "by_element": {"Hf": {"coordination": 6.2, "bond_A": 2.123, "bader_charge_e": 2.7}, "O": {"coordination": 3.2, "bond_A": 2.123, "bader_charge_e": -1.37}}, "mean_anion_shifts_from_fluorite_A": {"tetragonal_along_a": 0.296, "polar_along_c": 0.086, "antipolar_along_c": 0.059}, "mean_stress_in_the_plane_GPa": -0.1}, "gap_eV": {"r²SCAN+rVV10": 2.0, "HSE06": 2.67}}}, "with the layers changing roles": {"motion": "The spacer layers turn polar as the polar ones turn into spacers. Halfway is the Pbcn structure, or the tetragonal one where the antipolar shift vanishes.", "barrier_meV_per_formula_unit": {"r²SCAN+rVV10": 86.5, "LDA": 82.1, "HSE06": 80.8}, "polarisation_uC_per_cm2": {"r²SCAN+rVV10": 54.5, "r²SCAN": 52.5, "PBEsol": 54.9, "LDA": 57.5}, "steepest_slope_as_a_field_there_and_back_MV_per_cm": {"r²SCAN+rVV10": [19.4, 17.2], "LDA": [18.9, 17.4]}, "reversed_state's_energy_meV_per_formula_unit": {"r²SCAN+rVV10": 8.3, "r²SCAN": 8.4, "PBEsol": 7.7, "LDA": 7.2}, "no_field": "In r²SCAN and PBEsol the band takes another way, or is too irregular for one.", "antipolar_shift_near_halfway_A": {"r²SCAN+rVV10": 0.0, "r²SCAN": 0.25, "PBEsol": 0.15, "LDA": 0.0}, "r²SCAN+rVV10": {"anions'_mean_travel_against_the_cations_A": 0.576, "effective_charge_of_an_anion_over_that_travel_e": -1.98, "images": {"charge_switched_uC_per_cm2": [0.0, 0.1, 1.9, 6.1, 11.9, 18.8, 27.2, 37.7, 53.2, 71.1, 87.6, 99.3, 108.9], "energy_meV_per_formula_unit": [0.0, 0.0, 0.9, 7.7, 26.8, 54.1, 78.0, 86.6, 83.5, 86.4, 64.4, 24.9, 8.3], "largest_force_left_eV_per_A": 0.07}}, "top": {"r²SCAN+rVV10": {"a_b_c_A": [5.23, 5.017, 5.051], "angles_deg": [89.9, 90.2, 90.0], "volume_per_cation_site_A3": 33.13, "by_element": {"Hf": {"coordination": 6.2, "bond_A": 2.124, "bader_charge_e": 2.7}, "O": {"coordination": 3.2, "bond_A": 2.123, "bader_charge_e": -1.37}}, "mean_anion_shifts_from_fluorite_A": {"tetragonal_along_a": 0.295, "polar_along_c": 0.083, "antipolar_along_c": 0.056}, "mean_stress_in_the_plane_GPa": -0.1}, "gap_eV": {"r²SCAN+rVV10": 2.01, "HSE06": 2.69}}}, "across the cation planes": {"motion": "The threefold oxygens go on through a plane of cations, by the Pbcm structure. That moves charge the opposite way to the other two routes.", "barrier_meV_per_formula_unit": {"r²SCAN+rVV10": 160.3, "r²SCAN": 176.1, "PBEsol": 160.9, "LDA": 153.7, "HSE06": 193.4}, "polarisation_uC_per_cm2": {"r²SCAN+rVV10": 67.5, "r²SCAN": 68.8, "PBEsol": 67.1, "LDA": 66.6}, "steepest_slope_as_a_field_there_and_back_MV_per_cm": {"r²SCAN+rVV10": [17.2, 17.2], "r²SCAN": [18.3, 18.3], "PBEsol": [18.2, 18.2], "LDA": [18.9, 18.9]}, "reversed_state's_energy_meV_per_formula_unit": {"r²SCAN+rVV10": 0.0, "r²SCAN": 0.0, "PBEsol": 0.0, "LDA": 0.1}, "r²SCAN+rVV10": {"anions'_mean_travel_against_the_cations_A": 0.691, "effective_charge_of_an_anion_over_that_travel_e": -2.05, "images": {"charge_switched_uC_per_cm2": [0.0, 7.6, 18.5, 32.8, 49.5, 67.6, 85.7, 102.3, 116.6, 127.4, 134.9], "energy_meV_per_formula_unit": [0.0, 9.9, 42.9, 93.4, 140.8, 160.1, 140.6, 92.9, 42.6, 9.9, 0.0], "largest_force_left_eV_per_A": 0.08}}, "top": {"r²SCAN+rVV10": {"a_b_c_A": [5.23, 5.017, 4.888], "volume_per_cation_site_A3": 32.06, "by_element": {"Hf": {"coordination": 6.1, "bond_A": 2.115, "bader_charge_e": 2.69}, "O": {"coordination": 3.1, "bond_A": 2.103, "bader_charge_e": -1.36}}, "mean_anion_shifts_from_fluorite_A": {"tetragonal_along_a": 0.38, "polar_along_c": 0.621, "antipolar_along_c": 0.621}, "bader_electrons_in_basins_with_no_nucleus": 0.17, "mean_stress_in_the_plane_GPa": -0.2}, "gap_eV": {"r²SCAN+rVV10": 2.53, "HSE06": 3.17}}}}, "easiest_uniform_route": {"r²SCAN+rVV10": "by the tetragonal structure or with the layers changing roles (within 2 meV)", "HSE06": "by the tetragonal structure or with the layers changing roles (within 2 meV)"}, "lowest_free_path_found": {"search": "PET-MAD relaxed 14 paths, towards 3 reversed states. The one that was kept, by its r²SCAN+rVV10 top, began as the route across the cation planes, taken by single rows of oxygen. It has 8 high summits in PET-MAD, of which r²SCAN+rVV10 refined 4.", "barrier_meV_per_formula_unit": {"r²SCAN+rVV10": 37.9, "r²SCAN": 38.7, "PBEsol": 34.5, "LDA": 36.1, "HSE06": 41.1}, "PET-MAD": {"deepest_well_on_the_way_under_both_polar_states_meV_per_formula_unit": 15}, "r²SCAN+rVV10": {"barrier_eV_per_cell": 1.21, "barrier_over_the_lowest_uniform_one": 0.44, "rows_of_oxygen_at_the_top": {"under a fifth of the way": 0, "on their way": 4, "over four fifths of the way": 4}}, "top": {"r²SCAN+rVV10": {"a_b_c_A": [5.23, 5.017, 5.041], "angles_deg": [92.7, 90.0, 90.0], "volume_per_cation_site_A3": 33.03, "by_element": {"Hf": {"coordination": 6.6, "bond_A": 2.128, "bader_charge_e": 2.69}, "O": {"coordination": 3.4, "bond_A": 2.125, "bader_charge_e": -1.36}}, "mean_anion_shifts_from_fluorite_A": {"tetragonal_along_a": 0.31, "polar_along_c": 0.858, "antipolar_along_c": 0.861}, "mean_stress_in_the_plane_GPa": 0.5}, "gap_eV": {"r²SCAN+rVV10": 2.28, "HSE06": 2.94}}}, "changes": {"from": "HfO2 with uncompensated vacancies on 1.56% of the O sites, stress-free", "the barrier to uniform reversal by the tetragonal structure, in meV per formula unit": {"r²SCAN+rVV10": 2.8, "PBEsol": 3.1, "LDA": 4.2, "HSE06": 2.9, "methods_agree_on_the_sign": "yes among these, but there is no value in r²SCAN"}, "the barrier to uniform reversal with the layers changing roles, in meV per formula unit": "Not compared, as the two cases' bands pass by different structures halfway.", "the barrier to uniform reversal across the cation planes, in meV per formula unit": {"r²SCAN+rVV10": 1.8, "r²SCAN": 2.1, "PBEsol": 2.1, "LDA": 1.6, "HSE06": 1.7, "methods_agree_on_the_sign": "too close to tell"}, "the barrier on the lowest free path found, in meV per formula unit": {"r²SCAN+rVV10": -23.3, "r²SCAN": -26.6, "PBEsol": -24.8, "LDA": -22.8, "methods_agree_on_the_sign": "yes"}, "the polarisation that reverses by the tetragonal structure, in μC/cm²": {"r²SCAN+rVV10": -0.1, "r²SCAN": 0.0, "PBEsol": 0.0, "LDA": 0.0, "methods_agree_on_the_sign": "too close to tell"}, "the polarisation that reverses across the cation planes, in μC/cm²": {"r²SCAN+rVV10": 0.1, "r²SCAN": 0.0, "PBEsol": 0.0, "LDA": 0.0, "methods_agree_on_the_sign": "too close to tell"}}, "r²SCAN+rVV10_structure_at_the_top_by_the_tetragonal_structure": {"cell_A": [[10.46, 0.0, 0.0], [0.0, 10.034, 0.0], [-0.038, 0.015, 10.105]], "fractional_positions": {"Hf": "0.0014 0.0002 0.0134; 0.0056 0.0009 0.5126; 0.9933 0.2526 0.2684; 0.9955 0.2488 0.7640; 0.0062 0.5010 0.0132; 0.0071 0.5040 0.5157; 0.9966 0.7495 0.2653; 0.9974 0.7475 0.7627; 0.2409 0.0069 0.2565; 0.2461 0.0010 0.7651; 0.2467 0.2426 0.0201; 0.2564 0.2452 0.5116; 0.2478 0.4989 0.2634; 0.2483 0.4986 0.7651; 0.2549 0.7481 0.0139; 0.2564 0.7483 0.5126; 0.5048 0.0034 0.0132; 0.5054 0.0018 0.5130; 0.4961 0.2482 0.2618; 0.4944 0.2486 0.7639; 0.5039 0.5011 0.0124; 0.5037 0.5009 0.5129; 0.4952 0.7492 0.2632; 0.4945 0.7489 0.7645; 0.7470 0.0014 0.2645; 0.7462 0.9993 0.7630; 0.7567 0.2493 0.0139; 0.7530 0.2493 0.5154; 0.7452 0.5038 0.2650; 0.7448 0.5010 0.7638; 0.7559 0.7468 0.0118; 0.7528 0.7481 0.5140", "O": "0.1018 0.1267 0.3840; 0.1495 0.1312 0.6413; 0.0995 0.1341 0.8987; 0.0967 0.3730 0.1471; 0.1552 0.3807 0.4010; 0.0928 0.3847 0.6545; 0.1577 0.3846 0.9035; 0.1499 0.6282 0.1414; 0.1021 0.6299 0.3907; 0.1507 0.6302 0.6415; 0.1016 0.6310 0.8919; 0.0920 0.8898 0.1560; 0.1580 0.8830 0.4029; 0.0928 0.8847 0.6532; 0.1554 0.8838 0.9034; 0.3939 0.1184 0.1414; 0.3514 0.1143 0.3914; 0.3993 0.1180 0.6415; 0.3491 0.1226 0.8916; 0.3446 0.3657 0.1495; 0.4064 0.3637 0.4002; 0.3431 0.3659 0.6478; 0.4068 0.3730 0.8950; 0.3999 0.6182 0.1412; 0.3507 0.6147 0.3919; 0.4013 0.6182 0.6420; 0.3512 0.6228 0.8908; 0.3407 0.8635 0.1574; 0.4123 0.8571 0.4117; 0.3415 0.8639 0.6573; 0.4061 0.8681 0.9047; 0.6502 0.1321 0.1417; 0.6007 0.1315 0.3911; 0.6498 0.1284 0.6410; 0.6002 0.1315 0.8915; 0.5933 0.3851 0.1527; 0.6564 0.3844 0.4023; 0.5937 0.3814 0.6510; 0.6574 0.3835 0.9032; 0.6503 0.6335 0.1422; 0.6011 0.6305 0.3914; 0.6494 0.6292 0.6409; 0.6018 0.6305 0.8914; 0.5910 0.8873 0.1549; 0.6584 0.8854 0.4027; 0.5936 0.8820 0.6524; 0.6559 0.8838 0.9033; 0.9058 0.1229 0.1413; 0.8506 0.1232 0.3909; 0.9008 0.1181 0.6414; 0.8496 0.1171 0.8920; 0.8435 0.3684 0.1550; 0.9054 0.3700 0.4069; 0.8424 0.3631 0.6575; 0.9081 0.3630 0.9062; 0.9015 0.6210 0.1412; 0.8519 0.6233 0.3906; 0.8991 0.6181 0.6418; 0.8521 0.6157 0.8923; 0.8433 0.8696 0.1484; 0.9058 0.8703 0.3989; 0.8439 0.8657 0.6504; 0.9056 0.8636 0.8995"}}, "notes_on_the_results": {"doubts": ["In r²SCAN the band by the tetragonal structure settled on another way than in r²SCAN+rVV10, so its top (83.2 meV per formula unit) isn't counted as this route's barrier.", "In r²SCAN, the top of the route with the layers changing roles didn't settle, so it has no value there.", "In r²SCAN the band with the layers changing roles settled on another way than in r²SCAN+rVV10, so its top isn't counted as this route's barrier.", "In PBEsol the band with the layers changing roles settled on another way than in r²SCAN+rVV10, so its top (81.8 meV per formula unit) isn't counted as this route's barrier."]}, "run_times": ["tighter r²SCAN+rVV10 relaxations of the phases in our DFT code, 7 runs (95 atoms): 60 to 476 s each on 8 vCPUs (AMD EPYC, Intel Xeon).", "one route's r²SCAN+rVV10 relaxations and elastic bands in our DFT code, with starts and steps from PET-MAD, 3 runs (95 atoms): 2,045 to 3,470 s each on 8 vCPUs (AMD EPYC, Intel Xeon).", "a search for paths with PET-MAD, and its r²SCAN+rVV10 saddles in our DFT code, 2 runs (95 atoms): 1,162 to 1,262 s each on 16 vCPUs (AMD EPYC, Intel Xeon).", "r²SCAN+rVV10 single points in our DFT code, with a search for lower electronic states and Bader charges (95 atoms): 6,779 s on 8 vCPUs (Intel Xeon).", "the phases, bands and saddle relaxed again in r²SCAN, in our DFT code, with steps from PET-MAD (95 atoms): 21,648 s on 8 vCPUs (AMD EPYC 9755).", "tighter r²SCAN relaxations of the phases in our DFT code (95 atoms): 346 s on 8 vCPUs (AMD EPYC 9755).", "r²SCAN single points in our DFT code, with a search for lower electronic states (95 atoms): 1,025 s on 8 vCPUs (AMD EPYC 9755).", "the phases, bands and saddle relaxed again in PBEsol, in our DFT code, with steps from PET-MAD (95 atoms): 5,818 s on 8 vCPUs (AMD EPYC).", "tighter PBEsol relaxations of the phases in our DFT code (95 atoms): 252 s on 8 vCPUs (AMD EPYC).", "PBEsol single points in our DFT code, with a search for lower electronic states (95 atoms): 506 s on 8 vCPUs (AMD EPYC).", "the phases, bands and saddle relaxed again in LDA, in our DFT code, with steps from PET-MAD (95 atoms): 3,037 s on 8 vCPUs (Intel Xeon).", "tighter LDA relaxations of the phases in our DFT code (95 atoms): 189 s on 8 vCPUs (AMD EPYC).", "LDA single points in our DFT code, with a search for lower electronic states (95 atoms): 154 s on 8 vCPUs (AMD EPYC).", "HSE06 single points in our DFT code, with a search for lower electronic states (95 atoms): 7,317 s on 16 vCPUs (Intel Xeon).", "r²SCAN+rVV10 single points in our DFT code, with a search for lower electronic states and Berry phases (95 atoms): 3,641 s on 8 vCPUs (Intel Xeon).", "r²SCAN single points in our DFT code, with a search for lower electronic states and Berry phases (95 atoms): 3,378 s on 8 vCPUs (AMD EPYC 9755).", "PBEsol single points in our DFT code, with a search for lower electronic states and Berry phases (95 atoms): 1,680 s on 8 vCPUs (Intel Xeon).", "LDA single points in our DFT code, with a search for lower electronic states and Berry phases (95 atoms): 540 s on 8 vCPUs (AMD EPYC)."]}